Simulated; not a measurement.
{"formula": "Cs2LiFe(CN)6", "space_group": "Fm-3m", "property": "a calculation that gave no result", "of": {"calculation": "a fit to the energies of spin orders", "settings": {"transition": "Curie"}}, "method": {"name": "a fit to the energies of spin orders, for the crystal as relaxed in r²SCAN", "program": "The DFT code for the ground state"}, "notes": ["The remaining notes are on the crystal's structure and ground state.", "r²SCAN can choose the wrong magnetic order, or give one to a crystal that really has none."], "caution": "Some of these results are doubtful; see the notes after them.", "structure": {"cell": {"a": 10.53}, "sites": [["Cs", "8c", 0.25, 0.25, 0.25], ["Li", "4a", 0, 0, 0], ["Fe", "4b", 0.5, 0.5, 0.5], ["C", "24e", 0.3189, 0, 0], ["N", "24e", 0.2084, 0, 0]], "relaxed_in": "r²SCAN", "starting_structure": "a measured one from the Crystallography Open Database"}, "ground_state": {"method": "r²SCAN", "program": "dft", "energy_above_hull_meV_per_atom": 117, "magnetic_order": "ferromagnetic", "kind_of_order_is_decided_in_this_method": false}, "notes_on_the_results": {"notes": ["Those differ slightly, which adds to the error of any difference between the runs, and can by itself fail a check.", "The script that sets up and analyses its runs stopped with an error, which tells nothing about the crystal or the program.", "The remaining notes are on the crystal's structure and ground state.", "Learned potentials relaxed some other structures of this formula and put them higher, and DFT didn't calculate them, so one may still be lower.", "The magnetic order is undecided, since the lowest states are too close to rank with confidence.", "The gap depends on the order: in r²SCAN and on the same k-points, another state, with opposed spins and no net moment, has a gap that is 0.13 eV wider.", "A distortion to a lower symmetry strains the crystal by up to 1.3% and shifts atoms by up to 0.03 Å, which is averaged out in the structure that is given.", "Without a U, the gap in r²SCAN of a compound with moments on an open d shell can be several times too narrow."]}, "run_times": {"this_calculation": ["r²SCAN single point, 3 runs (32 atoms, spin-polarised): from 9 s to 15 s (both of those: 36 k-points) on 16 vCPUs (AMD EPYC), summing to 35 s.", "r²SCAN single point (32 atoms, 32 k-points, spin-polarised): 25 s on 16 vCPUs (AMD EPYC).", "UppASD, classical Heisenberg Monte Carlo temperature scan with the model's ground state, unfinished (2 spins and 12 couplings per cell, supercells of some thousands of spins): 28 s on 16 vCPUs (Intel Xeon).", "Together these used 23 vCPU-minutes."]}}